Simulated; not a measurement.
{"formula": "Cr2Ge2O7", "space_group": "C2/m", "property": "refractive index and optical absorption", "method": {"name": "r²SCAN+U by independent particles, moved to HSE06's gap, without excitons, local fields, phonons or spin–orbit coupling", "program": "dft", "known_error": "We have no test on magnets, and in our tests on 54 other crystals with direct gaps over 1.2 eV, it missed the refractive index measured below the gap by 3% on average."}, "notes": ["In a magnet one shift for all transitions is crude, and those within an ion's own shell, which colour many such crystals, are missing.", "The onsets share the error of HSE06's gap. In our tests on 44 magnetic insulators of 3d metals, HSE06 missed the measured gap, mostly an edge of absorption, by 0.7 eV on average, and was usually too wide.", "The remaining notes are on the crystal's structure and ground state.", "In our tests on oxides, the gap in r²SCAN with a U missed measured ones by 0.5 eV on average, and was about as often too wide as too narrow.", "r²SCAN+U can choose the wrong magnetic order, or give one to a crystal that really has none."], "structure": {"cell": {"a": 6.117, "b": 8.573, "c": 4.868, "beta": 100.62}, "sites": [["Cr", "4g", 0, 0.3144, 0], ["Ge", "4i", 0.2485, 0, 0.3932], ["O", "2c", 0, 0, 0.5], ["O", "4i", 0.4208, 0, 0.7359], ["O", "8j", 0.2389, 0.1747, 0.2016]], "relaxed_in": "r²SCAN+U (U = 1 eV on Cr)", "starting_structure": "a calculated one from the Alexandria database"}, "values": {"refractive_index_at_long_wavelengths": 1.93, "electronic_permittivity": 3.71, "refractive_index_at_589_nm": 1.97, "refractive_index_at_589_nm_by_polarisation": {"at 22° from c": 1.92, "along b": 1.95, "at 12° from a": 2.02}, "birefringence_at_long_wavelengths": 0.097, "birefringence_at_589_nm": 0.103, "abbe_number": 33, "onset_of_direct_absorption_at_1_per_μm_eV": 4.42, "onset_above_band_gap_eV": 0.16, "onset_of_direct_absorption_at_10_per_μm_eV": 4.54, "direct_absorption_at_589_nm_per_μm": 0, "efficiency_of_an_ideal_solar_cell_0.5_μm_thick_by_direct_absorption_percent": 0.0}, "ground_state": {"method": "r²SCAN+U", "program": "dft", "energy_above_hull_meV_per_atom": 111, "magnetic_order": "antiferromagnetic"}, "notes_on_the_results": {"notes": ["Every transition is moved up by 1.51 eV, which makes the least direct gap 4.36 eV, as in HSE06. The band gap in HSE06 is 4.27 eV, and without phonons nothing is absorbed between the two.", "The transition across r²SCAN+U's least direct gap is forbidden or nearly so: its Kane energy 2|p|²/m is under 0.01 eV. The first transition at that point whose mean Kane energy is 1 eV or more lies 1.99 eV higher.", "Some polarisation reaches 1 per μm at 4.41 eV, and at 4.69 eV all of them do, a spread of 0.29 eV. The first polarisation lies along b and the last at 27° from a, 90° apart.", "Up to 11 eV, the mean ε₂, smoothed by 0.1 eV, has peaks of 1.2 at 4.9 eV and 5.2 at 8.2 eV."]}, "run_times": {"this_property": ["HSE06 single point with band energies (22 atoms, 36 k-points, bands at 5 k-points, spin-polarised): 51 s on 16 vCPUs (AMD EPYC).", "r²SCAN+U single point with independent-particle optics (22 atoms, 180 k-points, 90-point k-mesh for the optics, 177 bands, k·p interpolation between the k-points, spin-polarised): 73 s on 16 vCPUs (AMD EPYC).", "r²SCAN+U single point with independent-particle optics (22 atoms, 180 k-points, 1 k-point for the optics, 53 empty bands, spin-polarised): 64 s on 16 vCPUs (AMD EPYC).", "Together these used 50 vCPU-minutes."]}}